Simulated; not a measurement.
{"formula": "Ag2BiSbSe4", "space_group": "Imma", "property": "point defect", "of": {"defect": "N on Se's site", "site": ["Se", "8h", 0, 0.0015, 0.246]}, "method": {"name": "DD-RSH-CAM supercell at one k-point, with the atoms held where r²SCAN left them after a search in PBEsol, and corrected for its size", "program": "VASP 6.6.1, with our DFT code for the band gap and the permittivities, and pydefect 0.10.1 for the correction", "known_error": "Four deep acceptors' levels were 0.4 to 1.2 eV deeper than measured."}, "notes": ["Only the nearest neighbours are listed, so longer bonds may be left out.", "A shallow level's depth isn't the hybrid's own, since the model takes its mass and permittivity from the study in r²SCAN.", "The remaining notes are on the crystal's structure and ground state.", "r²SCAN puts Cu's and Ag's filled d levels too high, so such a compound's gap is typically 0.6 to 1.1 eV too narrow, and can close."], "caution": "Some of these results are doubtful; see the notes after them.", "structure": {"cell": {"a": 8.181, "b": 8.224, "c": 11.604}, "sites": [["Ag", "4a", 0, 0, 0], ["Ag", "4c", 0.25, 0.25, 0.25], ["Bi", "4b", 0, 0, 0.5], ["Sb", "4d", 0.25, 0.25, 0.75], ["Se", "8h", 0, 0.0015, 0.246], ["Se", "8i", 0.2419, 0.25, 0.0007]], "relaxed_in": "r²SCAN", "starting_structure": "a calculated one from the Alexandria database"}, "values": {"host_band_gap_eV": 0.62, "stable_charges": [0, -1], "transition_levels": [{"charges": "0/-1", "above_valence_band_eV": 0.0, "below_conduction_band_eV": 0.62, "kind": "shallow acceptor"}]}, "ground_state": {"method": "r²SCAN", "program": "our DFT code", "energy_above_hull_meV_per_atom": 18, "magnetic_order": "none"}, "notes_on_the_results": {"notes": ["Charges from +1 to −1 were calculated, in a supercell of 64 atoms whose images lie 11.6 Å apart. There, at one mean-value k-point, away from Γ, VASP relaxed nine defect structures with PBEsol, and then, with r²SCAN, the best at each charge that the defect held. A relaxation stops, often at its first step in the second functional, once it is predicted to gain under 4 meV more in the first or 8 meV in the second, and that gain is counted. One that runs out of steps may have up to 50 meV left. The size correction (after Kumagai and Oba) uses a static permittivity of 80 to over 200 by axis. Of two sites it is on the one that is lowest at a charge of −1, by 0.16 eV in PBEsol. Its other charges were started only there, and on another site its levels may differ.", "VASP then ran DD-RSH-CAM on two of the defect's structures and on the perfect cell, with the atoms held. Those are the states that were stable in r²SCAN or might become so, and the hybrid hasn't tested any other charge. The valence-band top is the perfect cell's highest level, moved by r²SCAN's step from its k-point to the true top, and the gap of 0.6 eV is DD-RSH-CAM's by our DFT code. These values leave out spin–orbit coupling, which narrows the ground state's gap by 0.08 eV. DD-RSH-CAM's share of exact exchange falls from 100% at short range to 5% at long range, which is the inverse of the crystal's electronic permittivity, and is half way between at 0.4 Å.", "As the Fermi level rises through the gap, the defect's charge goes from 0 to −1. (0/−1) is shallow: no deeper state of its hole was found, and a hydrogen-like model with a calculated band mass of 0.31 free-electron masses binds it by under 0.01 eV. No positive state was found to be stable in the gap.", "Counting from the valence-band top, the study from r²SCAN's energies, in HSE06's gap of 0.7 eV, has (0/−1) shallow, under 0.01 eV from the valence-band top by a hydrogen-like model.", "At a charge of −1, it has 2 Sb at 2.08 Å and 1 Bi at 2.30 Å, where Se had 3 Ag at 2.85 to 2.89 Å, 2 Sb at 2.91 Å and 1 Bi at 2.95 Å (of which 3 Ag are now 3.66 Å away), and lies 0.8 Å off the site.", "In DD-RSH-CAM some of the charge is in a band at a charge of 0, so that state is left out.", "These further numbers aren't settled. A state at a charge of 0 isn't counted, since some of the charge is in a band. If it is counted, then by DD-RSH-CAM's own states, at 0 and −1, (0/−1) lies 0.28 eV inside the valence band. The energy of so spread a hole depends on the cell. At its one k-point, the perfect crystal's highest filled level lies 0.34 eV below the valence-band top, and the hole gains up to 0.08 eV by exchange with itself."]}, "run_times": {"this_property": ["Our DFT code, r²SCAN DFPT permittivity and Born charges with their ground state (16 atoms, 72 k-points, 7×7×7 k-mesh for the density and further k-points of its own for the field's response): 5.7 min on 16 vCPUs (Intel Xeon).", "Our DFT code, RPA@r²SCAN dielectric matrix at one q-point with its ground state (16 atoms, 1 k-point, 1,628 empty bands, 150 eV screening cutoff): 74 s on 16 vCPUs (Intel Xeon).", "Our DFT code, DD-RSH-CAM single point, 2 runs (16 atoms, 48 k-points): 4.3 to 5.7 min each on 16 vCPUs (Intel Xeon).", "Our DFT code, DD-RSH-CAM's screened stand-in single point with band energies (16 atoms, 48 k-points, bands at 9 k-points): 7.6 min on 16 vCPUs (Intel Xeon).", "Our DFT code, HSE06 single point with band energies (16 atoms, 48 k-points, bands at 9 k-points): 6.2 min on 16 vCPUs (Intel Xeon).", "Our DFT code, HSE06 single point (16 atoms, 48 k-points): 3.6 min on 16 vCPUs (Intel Xeon).", "Our DFT code, r²SCAN single point with band energies (16 atoms, 48 k-points, bands at 4 k-points): 32 s on 4 vCPUs (Intel Xeon).", "Our DFT code, r²SCAN DFPT Γ-point phonons, permittivity and Born charges with their ground state (16 atoms, 72 k-points, 7×7×7 k-mesh for the density and further k-points of its own for the field's response): 9.0 min on 16 vCPUs (Intel Xeon).", "Our DFT code, r²SCAN DFPT Γ-point phonons with their ground state (16 atoms, 6×6×6 k-mesh): 6.0 min on 16 vCPUs (Intel Xeon).", "pydefect, finite-size charge corrections, 9 runs: 2 to 4 s each on 4 vCPUs (AMD EPYC), summing to 23 s.", "Its runs, timed or not, include those on the perfect crystal, and the semilocal search for the defect's structures."]}}